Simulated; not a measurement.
{"series": "Knocking atoms off bare bixbyite In₂O₃(111), along the normal", "what_changes": "the kicked atoms", "about": "These values are gathered from the members' own records, and the series may have further members that aren't given here. A pair of members is compared in the methods that have both. The methods disagree on it if two put it in opposite orders, each by more than any stated margin, and it's otherwise too close to tell if one is within that margin. Signs are counted likewise. A percentage is null where the mean size is within the margin. Agreement between methods doesn't show that they're right.", "quantities": [{"quantity": "the least kick that takes it off, in eV", "methods_and_checks": ["Molecular dynamics in r²SCAN in VASP, on few k-points, with each threshold found to within 3%. Where surfaces are compared, each has one site, chosen for its few bonds to the host, and beside a foreign atom if any is. It needn't be the easiest site. A group's atoms all get the same velocity, and the threshold for a recoil of just one of them could be quite different. A sample was searched again in other functionals. Three thresholds in r²SCAN were checked against electron-beam damage. A threshold's largest part is the energy to free an atom, which was checked by 24 elements' cohesive energies, without zero-point or spin–orbit terms. In r²SCAN those are a mean of 0.36 eV (6%) off, and the differences between elements 0.51 eV (25%), of which 94% have the right sign. The three thresholds meet the marks that were set beforehand, and those differences miss theirs, of 20%. Neither check has a surface of this sort, so it's unchecked."], "members": [{"member": "In from atom 103, with 5 bonds to O", "note": "Its own record lists doubts.", "r²SCAN": 15.3}, {"member": "O from atom 117, with 3 bonds to In", "note": "Its own record lists doubts.", "r²SCAN": 6.38}, {"member": "O from atom 89, with 4 bonds to In", "r²SCAN": 7.38}]}, {"quantity": "the frozen removal energy, in eV", "methods_and_checks": ["In VASP, on few k-points. The energy to take the kicked atoms far away with every atom frozen, theirs and the slab's, as single points on the r²SCAN structure. The slab and the free atoms are each neutral, and each the lowest that a few starting spins led to. The other methods start from r²SCAN's electronic states, and only rVV10 has long-range dispersion. Nothing relaxes, so it's more than a desorption energy. It can't be measured."], "members": [{"member": "In from atom 103, with 5 bonds to O", "note": "Its own record lists doubts.", "r²SCAN": 11.93, "r²SCAN+rVV10": 12.22, "PBEsol": 11.97, "RPBE": 10.14, "HSE06": 11.83}, {"member": "O from atom 117, with 3 bonds to In", "note": "Its own record lists doubts.", "r²SCAN": 5.96, "r²SCAN+rVV10": 6.03, "PBEsol": 6.04, "RPBE": 5.28, "HSE06": 5.8}, {"member": "O from atom 89, with 4 bonds to In", "r²SCAN": 6.46, "r²SCAN+rVV10": 6.55, "PBEsol": 6.57, "RPBE": 5.7, "HSE06": 6.2}], "agreement": {"margin": 0.1, "all methods": {"on_each_member's_sign": {"agree": 3, "disagree": 0}, "on_each_pair's_order": {"agree": 3, "disagree": 0}}, "r²SCAN+rVV10 against r²SCAN": {"on_each_member's_sign": {"agree": 3, "disagree": 0}, "on_each_pair's_order": {"agree": 3, "disagree": 0}, "mean_difference": 0.15, "mean_absolute_difference_as_percent_of_the_mean_size": 1.8, "mean_absolute_difference_in_changes_between_members_as_percent_of_their_mean_size": 3.7}, "PBEsol against r²SCAN": {"on_each_member's_sign": {"agree": 3, "disagree": 0}, "on_each_pair's_order": {"agree": 3, "disagree": 0}, "mean_difference": 0.0767, "mean_absolute_difference_as_percent_of_the_mean_size": 0.9, "mean_absolute_difference_in_changes_between_members_as_percent_of_their_mean_size": 1.2}, "RPBE against r²SCAN": {"on_each_member's_sign": {"agree": 3, "disagree": 0}, "on_each_pair's_order": {"agree": 3, "disagree": 0}, "mean_difference": -1.08, "mean_absolute_difference_as_percent_of_the_mean_size": 13.3, "mean_absolute_difference_in_changes_between_members_as_percent_of_their_mean_size": 18.6}, "HSE06 against r²SCAN": {"on_each_member's_sign": {"agree": 3, "disagree": 0}, "on_each_pair's_order": {"agree": 3, "disagree": 0}, "mean_difference": -0.173, "mean_absolute_difference_as_percent_of_the_mean_size": 2.1, "mean_absolute_difference_in_changes_between_members_as_percent_of_their_mean_size": 2.7}}}]}